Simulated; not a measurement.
{"material": "amorphous SiO₂/largely crystalline HfO₂ with an oxide layer of 75% Lu and 25% Rb", "family": "dipole layers between amorphous silica and largely crystalline hafnia", "design": {"dopant": "Rb", "codopant": "Lu", "share": 75}, "added_cations_1e14_per_cm2": {"Lu": 5.44, "Rb": 1.81}, "method": "Learned potentials made this structure. NEP89 quenched the two films, and PET-MAD relaxed them, and then, with every mass set to 25 u, melted the middle of the stack at 5000 K, held it at 3200 K for 4.5 ps, cooled it to 1400 K in 9 ps and then to 100 K, and relaxed it. r²SCAN at 500 eV (PAW, Γ point, dipole correction) then relaxed it for up to 12 steps, towards 0.12 eV/Å. Atoms tagged 0 stayed where the potentials put them, and those tagged 2 moved as one body. The undoped stacks' and crystalline oxides' values were calculated beforehand in the DFT code, with the same PAW files. A threshold shift is the vacuum step of a blank, which is the same stack with a layer of HfO₂, less this stack's.", "check_against_measurements": "This method missed its check: for six elements, differences between mean shifts were 0.32 V off, where 0.25 was allowed and predicting no change gives 0.44. That supports a large change's direction, and not its size. The other quantities are unchecked. No measured shift was compared for Lu. No measured shift was compared for Rb.", "limits": "There is no silicon channel, gate metal or fixed charge, and the layer was put at the interface by hand. The potentials have no explicit long-range electrostatics. PET-MAD's energies favour large dipoles more than r²SCAN's do, so it probably exaggerates differences between layers. The slab's free faces can set its gap. The melt's height is fixed by an assumed volume for each oxide, which the added thickness mostly repeats.", "note": "This is one small glass. Its step scatters from glass to glass by 0.6 to 1.2 V, depending on the layer, so only the mean of many is a prediction. A state's shares are as the DFT code divides it among the atoms, and another division would give other shares.", "zero_of_the_shifts": "The blank only adds HfO₂ to HfO₂, which should shift nothing, yet its vacuum step lies 0.26 ± 0.05 V from that of the stack with no layer, for an unknown cause. So the zero of these shifts is unsure by about that much, and those from the blank were mostly more negative than the measured ones.", "threshold_shift_of_all_cells_V": {"mean": -0.663, "standard_error": 0.092, "cells": 127, "mean_from_the_stack_with_no_layer": -0.401}, "r2SCAN": {"vacuum_step_hafnia_less_silica_eV": 0.121, "slab_gap_eV": 3.922, "highest_filled_state_shares": {"Si": 0.06, "O": 0.94, "Hf": 0.0, "Lu": 0.0, "Rb": 0.01}, "lowest_empty_state_shares": {"Si": 0.17, "O": 0.68, "Hf": 0.03, "Lu": 0.06, "Rb": 0.06}, "threshold_shift_V": -2.426, "largest_force_left_eV_per_angstrom": 0.102, "dopants": {"Lu": {"effective_coordination_number": 4.84, "oxygen_bond_angstrom": 2.19, "share_of_its_oxygens_on_Si": 0.57, "share_of_its_oxygens_on_Hf": 0.57}, "Rb": {"effective_coordination_number": 6.58, "oxygen_bond_angstrom": 2.887, "share_of_its_oxygens_on_Si": 1.0, "share_of_its_oxygens_on_Hf": 0.0}}, "Si_O_Si_bridges": 40, "oxygens_on_one_Si": 16, "O_O_bonds": 0}, "structure_from_the_learned_potentials": {"cell_angstrom": [10.5, 10.5, 29.0], "elements": "Si O Si Si Si O O Si O O Si O O O O O Si O Si O O O O Si O Si Si O O O O Si O O O Si Si Si O O O Si Si Si Si O Si O O O O O O Si O O Si O O O O O O O O O Si O O Si O O Hf Hf O O O O Hf O Hf O O O O O O O Hf O O O O Hf Hf O O O Hf Hf O O Hf Hf O O O Hf O O O O O O O Hf Hf O Hf O O O O O O O O Hf O Hf O Hf Hf O O Hf O Hf O Hf O Hf Hf O O O O Lu Lu Rb O Lu Lu O O Lu O O Rb O Lu O", "tags": "000101000001100001110101011000110100001110110110101011000011010011101011212221211122111211212222122122212211221122212211112211121211211221221111111111111111111111", "positions_angstrom": [[4.517, 4.554, 6.105], [3.075, 4.313, 6.799], [4.161, 9.939, 6.122], [6.548, 8.596, 11.904], [8.043, 7.101, 6.188], [3.881, 0.931, 10.226], [4.951, 3.144, 5.449], [3.866, 0.668, 8.603], [1.1, 3.578, 8.465], [8.564, 9.489, 8.554], [5.426, 1.963, 6.466], [1.733, 2.398, 11.081], [1.491, 5.076, 11.306], [9.339, 2.092, 8.194], [1.422, 2.11, 6.358], [8.844, 5.83, 5.592], [1.598, 0.598, 6.939], [5.097, 4.109, 14.397], [2.708, 1.131, 11.461], [10.334, 9.225, 10.324], [9.036, 8.365, 6.25], [3.82, 6.214, 11.354], [6.899, 2.22, 7.031], [6.108, 3.646, 13.193], [2.257, 0.732, 8.417], [5.369, 5.892, 11.164], [8.817, 9.855, 10.166], [7.51, 6.721, 7.686], [4.508, 1.939, 7.82], [8.569, 0.456, 6.297], [8.562, 0.797, 10.642], [7.973, 4.878, 14.997], [5.689, 4.797, 7.212], [5.73, 4.428, 11.773], [2.621, 10.382, 5.903], [6.006, 6.187, 7.984], [9.541, 4.578, 6.307], [8.461, 1.982, 6.812], [1.652, 7.676, 11.29], [5.794, 5.935, 9.562], [6.976, 8.977, 13.446], [9.264, 9.726, 7.087], [2.311, 6.357, 11.968], [9.333, 8.52, 16.639], [1.624, 3.633, 6.912], [1.832, 10.283, 11.671], [0.065, 3.737, 14.49], [5.227, 0.574, 5.651], [10.32, 8.73, 12.886], [0.638, 4.596, 6.048], [10.031, 2.437, 15.22], [5.017, 7.252, 7.264], [7.601, 4.126, 13.612], [0.784, 9.027, 11.634], [9.304, 4.631, 7.941], [4.519, 5.859, 5.114], [5.155, 7.275, 5.637], [0.322, 10.137, 7.131], [7.276, 4.191, 16.31], [7.83, 8.716, 10.901], [6.736, 7.377, 5.253], [2.385, 1.094, 15.634], [4.384, 8.617, 5.216], [4.37, 9.854, 7.762], [6.316, 6.964, 11.905], [9.953, 3.69, 10.403], [0.765, 3.637, 11.444], [8.979, 3.137, 5.79], [7.242, 6.337, 14.993], [10.008, 3.449, 8.826], [9.588, 5.021, 14.88], [6.145, 2.079, 12.961], [3.725, 2.943, 22.365], [3.493, 3.881, 18.374], [8.969, 1.532, 21.88], [3.728, 1.57, 23.84], [1.978, 4.06, 22.063], [3.722, 5.579, 19.679], [0.227, 2.946, 22.361], [7.464, 2.828, 20.158], [5.456, 9.84, 19.762], [1.738, 5.059, 18.183], [5.474, 1.532, 21.879], [3.723, 6.83, 23.811], [0.244, 2.732, 20.3], [9.041, 5.163, 18.22], [7.291, 0.143, 19.58], [1.98, 9.317, 22.051], [5.528, 6.555, 19.616], [4.173, 8.164, 20.15], [7.226, 4.391, 23.884], [9.13, 2.498, 18.161], [3.722, 4.388, 23.886], [0.229, 8.2, 22.332], [5.474, 5.538, 23.449], [8.974, 4.058, 22.069], [10.246, 7.638, 15.656], [3.732, 9.626, 23.87], [8.979, 0.276, 23.457], [0.599, 9.138, 18.621], [5.474, 4.058, 22.074], [0.228, 4.391, 23.878], [7.229, 8.197, 22.336], [2.024, 1.36, 19.758], [0.225, 6.83, 23.803], [5.471, 6.785, 21.857], [3.303, 2.936, 20.13], [8.9, 6.656, 19.738], [5.483, 9.315, 22.054], [1.978, 6.79, 21.853], [0.279, 7.979, 20.252], [5.242, 9.582, 17.794], [7.223, 1.572, 23.841], [0.23, 9.628, 23.87], [0.228, 1.572, 23.831], [8.814, 1.296, 19.831], [3.73, 8.198, 22.333], [7.223, 6.831, 23.812], [7.447, 3.938, 18.476], [3.897, 0.516, 19.51], [7.243, 5.453, 19.889], [9.285, 7.954, 18.172], [8.97, 6.787, 21.854], [7.232, 9.627, 23.875], [3.563, 4.732, 16.407], [5.488, 4.446, 18.194], [1.99, 0.0, 18.02], [1.977, 5.538, 23.442], [0.151, 0.247, 19.787], [7.223, 2.944, 22.367], [0.143, 5.497, 20.104], [5.434, 5.454, 16.21], [8.976, 5.538, 23.444], [5.276, 9.499, 11.621], [7.062, 7.988, 20.184], [5.481, 0.276, 23.458], [1.982, 1.534, 21.878], [0.126, 3.965, 18.747], [8.978, 9.315, 22.052], [1.981, 0.276, 23.456], [4.77, 10.256, 15.336], [3.788, 0.404, 17.043], [1.913, 6.496, 19.694], [4.229, 2.309, 17.089], [3.464, 1.482, 12.85], [0.104, 3.523, 12.89], [4.35, 7.031, 15.529], [5.859, 8.523, 16.037], [2.244, 6.311, 15.617], [9.397, 6.586, 10.03], [5.946, 6.896, 17.637], [8.786, 7.894, 14.032], [3.32, 2.922, 15.03], [1.589, 2.561, 18.08], [1.546, 4.148, 15.03], [5.224, 0.276, 13.296], [2.231, 6.395, 13.556], [1.878, 7.691, 18.097], [6.587, 2.321, 10.126], [7.983, 8.852, 15.863], [0.551, 1.292, 16.578], [10.079, 9.941, 16.999]]}, "structure_after_r2SCAN": {"cell_angstrom": [10.5, 10.5, 29.0], "elements": "Si O Si Si Si O O Si O O Si O O O O O Si O Si O O O O Si O Si Si O O O O Si O O O Si Si Si O O O Si Si Si Si O Si O O O O O O Si O O Si O O O O O O O O O Si O O Si O O Hf Hf O O O O Hf O Hf O O O O O O O Hf O O O O Hf Hf O O O Hf Hf O O Hf Hf O O O Hf O O O O O O O Hf Hf O Hf O O O O O O O O Hf O Hf O Hf Hf O O Hf O Hf O Hf O Hf Hf O O O O Lu Lu Rb O Lu Lu O O Lu O O Rb O Lu O", "tags": "000101000001100001110101011000110100001110110110101011000011010011101011212221211122111211212222122122212211221122212211112211121211211221221111111111111111111111", "positions_angstrom": [[4.517, 4.554, 6.105], [3.075, 4.313, 6.799], [4.161, 9.939, 6.122], [6.786, 8.562, 11.882], [8.043, 7.101, 6.188], [4.001, 0.947, 10.19], [4.951, 3.144, 5.449], [3.866, 0.668, 8.603], [1.1, 3.578, 8.465], [8.564, 9.489, 8.554], [5.426, 1.963, 6.466], [1.988, 2.573, 10.935], [1.492, 5.247, 11.278], [9.339, 2.092, 8.194], [1.422, 2.11, 6.358], [8.844, 5.83, 5.592], [1.598, 0.598, 6.939], [5.516, 4.206, 14.275], [2.88, 1.281, 11.412], [10.527, 9.355, 10.197], [9.036, 8.365, 6.25], [3.916, 6.128, 11.288], [6.899, 2.22, 7.031], [6.467, 3.701, 13.061], [2.257, 0.732, 8.417], [5.484, 5.886, 11.14], [8.939, 9.825, 10.164], [7.51, 6.721, 7.686], [4.508, 1.939, 7.82], [8.569, 0.456, 6.297], [8.589, 0.732, 10.676], [8.376, 4.938, 14.771], [5.689, 4.797, 7.212], [5.952, 4.422, 11.659], [2.621, 10.382, 5.903], [6.006, 6.187, 7.984], [9.541, 4.578, 6.307], [8.461, 1.982, 6.812], [1.889, 7.815, 11.149], [5.836, 5.946, 9.542], [7.191, 8.94, 13.427], [9.264, 9.726, 7.087], [2.448, 6.474, 11.905], [9.853, 8.575, 16.466], [1.624, 3.633, 6.912], [1.979, 10.455, 11.612], [0.477, 3.842, 14.411], [5.227, 0.574, 5.651], [10.572, 8.86, 12.757], [0.638, 4.596, 6.048], [10.452, 2.603, 15.238], [5.017, 7.252, 7.264], [7.979, 4.202, 13.378], [1.001, 9.16, 11.502], [9.304, 4.631, 7.941], [4.519, 5.859, 5.114], [5.155, 7.275, 5.637], [0.322, 10.137, 7.131], [7.754, 4.257, 16.107], [8.14, 8.572, 10.949], [6.736, 7.377, 5.253], [2.854, 1.225, 15.512], [4.384, 8.617, 5.216], [4.37, 9.854, 7.762], [6.384, 6.977, 11.886], [10.046, 3.697, 10.406], [0.929, 3.723, 11.369], [8.979, 3.137, 5.79], [7.625, 6.39, 14.781], [10.008, 3.449, 8.826], [9.978, 5.14, 14.631], [6.462, 2.13, 12.868], [4.343, 3.014, 22.162], [4.06, 3.953, 18.219], [9.586, 1.603, 21.677], [4.345, 1.642, 23.637], [2.596, 4.132, 21.86], [4.283, 5.669, 19.489], [0.844, 3.018, 22.158], [8.072, 2.902, 19.953], [6.058, 9.928, 19.533], [2.286, 5.121, 18.023], [6.091, 1.604, 21.676], [4.341, 6.902, 23.608], [0.845, 2.787, 20.112], [9.604, 5.218, 18.016], [7.907, 0.199, 19.397], [2.598, 9.389, 21.848], [6.092, 6.631, 19.414], [4.793, 8.257, 19.933], [7.843, 4.462, 23.681], [9.736, 2.536, 17.97], [4.34, 4.46, 23.683], [0.846, 8.272, 22.129], [6.091, 5.61, 23.246], [9.592, 4.129, 21.866], [10.699, 7.654, 15.467], [4.349, 9.698, 23.667], [9.596, 0.348, 23.254], [1.178, 9.191, 18.403], [6.091, 4.13, 21.871], [0.845, 4.462, 23.675], [7.846, 8.269, 22.133], [2.618, 1.416, 19.583], [0.842, 6.902, 23.6], [6.089, 6.857, 21.654], [3.913, 2.993, 19.953], [9.442, 6.714, 19.543], [6.1, 9.387, 21.851], [2.596, 6.862, 21.65], [0.926, 8.052, 20.04], [5.852, 9.733, 17.564], [7.84, 1.644, 23.638], [0.848, 9.7, 23.667], [0.845, 1.643, 23.628], [9.417, 1.357, 19.64], [4.347, 8.27, 22.13], [7.84, 6.902, 23.609], [8.006, 3.999, 18.272], [4.499, 0.606, 19.297], [7.804, 5.51, 19.67], [9.846, 8.026, 18.0], [9.587, 6.858, 21.651], [7.85, 9.699, 23.672], [4.027, 4.829, 16.269], [6.04, 4.529, 18.006], [2.578, 0.034, 17.86], [2.595, 5.61, 23.239], [0.735, 0.306, 19.566], [7.841, 3.016, 22.164], [0.7, 5.559, 19.927], [5.892, 5.548, 16.058], [9.593, 5.61, 23.241], [5.624, 9.556, 11.465], [7.681, 8.036, 19.975], [6.098, 0.348, 23.255], [2.599, 1.606, 21.675], [0.688, 4.032, 18.579], [9.596, 9.387, 21.849], [2.599, 0.348, 23.253], [5.165, 10.32, 15.141], [4.33, 0.512, 16.878], [2.46, 6.56, 19.493], [4.782, 2.409, 16.892], [3.715, 1.625, 12.746], [0.444, 3.435, 12.847], [4.767, 7.119, 15.381], [6.318, 8.606, 15.78], [2.667, 6.45, 15.575], [9.881, 6.694, 9.784], [6.445, 7.003, 17.435], [9.14, 7.913, 13.909], [3.733, 3.05, 14.912], [2.183, 2.628, 17.923], [1.96, 4.291, 14.888], [5.474, 0.351, 13.126], [2.432, 6.605, 13.478], [2.41, 7.707, 17.814], [6.655, 2.249, 10.036], [8.475, 8.91, 15.738], [1.024, 1.393, 16.493], [10.659, 9.968, 16.765]]}, "run_times": ["melt and quench of 2 cells with the learned potential PET-MAD, 64 runs (162 atoms): 2,003 to 5,338 s each on 4 vCPUs (AMD EPYC, Intel Xeon).", "r²SCAN relaxation, 128 runs (162 atoms): 145 to 901 s each on 16 vCPUs (AMD EPYC, Intel Xeon).", "HSE06 single point, 4 runs (162 atoms): 586 to 920 s each on 16 vCPUs (AMD EPYC, Intel Xeon)."]}